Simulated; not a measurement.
{"material": "amorphous P₁₀As₈Se₆₆Te₁₆", "family": "selector and phase-change alloys", "design": {"base": "Se", "second": "As", "second_percent": 8, "third": "P", "third_percent": 10, "fourth": "Te", "fourth_percent": 16}, "nominal_atomic_percent": {"As": 8.0, "P": 10.0, "Se": 66.0, "Te": 16.0}, "method": "One cell of this glass, which learned potentials quenched from the melt and DFT then relaxed. One cell's values scatter about the glass's. The melts were cooled under a load, which was chosen to bring six trial glasses near their measured densities. So fast a quench leaves more disorder than a real glass has, and the composition may really crystallise or unmix. VASP then calculated the cells in r²SCAN+rVV10 at one k-point, without spin. A cell counts as relaxed if no force is over 0.15 eV/Å. A learned potential proposes how the ions follow a strain or a field, and directions in which it slides are pinned. That can leave one cell's modulus a fifth too high. The moduli are Voigt's averages, an upper bound. Neighbours are counted within 0.4 Å of the sum of their covalent radii but not across four-membered rings, and their means are over the atoms. The mean bond length averages each kind of bond's median. The formation energy is from the elements' crystals and molecules, whose runs had their own cutoff and k-meshes, with no correction. The electrons' responses are plain r²SCAN's. The spectrum is of independent electrons on a finer mesh, with the empty bands raised by HSE06's shift. Tauc's line is fitted where α is 100,000 to 400,000 per cm. The index is at 1550 nm, from that spectrum alone. The index leaves out the defects' absorption, below the Tauc gap or under 0.25 eV in r²SCAN. A nearly gapless cell's index can be a fifth from the others'.", "check_against_measurements": {"summary": "Against measurements on chalcogenide films and glasses, this method's mean error, and its root-mean-square error in a change, were: density 3% low and 4% (32 cases, and 1 with no value); Young's modulus 14% low and 20% (32 cases); index 7% high and 11% (18 cases); dielectric constant κ 4% high and 24% (8 cases, and 2 with no value); Tauc gap 22% low and 29% (27 cases). Over amorphous materials of all sorts, they were 1% high and 2% for 50 bond lengths, and 1% high and 13% for 53 coordination numbers. Between like materials the Tauc gap did no better than predicting no change. There were too few cases to judge dielectric constant κ. No formation energy or thermal conductivity was compared.", "properties": {"density": {"bar": "met", "least_change_taken_as_resolved": "10%"}, "Young's modulus": {"bar": "missed, with an error in a change of 20%, against a bar of 13% and 44% for predicting no change", "least_change_taken_as_resolved": "22%"}, "refractive index": {"bar": "missed, with an error in a change of 11%, against a bar of 3.5% and 22% for predicting no change", "least_change_taken_as_resolved": "13%"}, "mean bond length": {"bar": "missed, with an error in a change of 2.7% among films, against a bar of 2% and 22% for predicting no change", "least_change_taken_as_resolved": "4%"}, "mean coordination number": {"bar": "missed, with an error in a change of 13% (15% among films), against a bar of 10% and 69% for predicting no change", "least_change_taken_as_resolved": "17%"}}, "failed": {"Tauc gap, between like materials": "an error in a change of 29%, against a bar of 9% and 24% for predicting no change"}}, "atoms_in_the_cell": {"As": 8, "P": 10, "Se": 66, "Te": 16}, "density_g_per_cm3": 4.401, "youngs_modulus_gpa": 14.037, "mean_coordination": 2.2, "mean_bond_length_angstrom": 2.416, "formation_energy_ev_per_atom": 0.048, "static_dielectric_constant": 13.759, "refractive_index": 3.003, "tauc_gap_ev": 1.175, "bulk_modulus_gpa": 12.246, "shear_modulus_gpa": 5.362, "electronic_dielectric_constant": 8.614, "hse06_gap_between_levels_at_gamma_ev": 1.416, "failures": [], "structure_from_the_learned_potential": {"cubic_cell_side_angstrom": 14.518, "positions_angstrom": {"As": [[9.221, 13.105, 13.197], [7.617, 13.21, 1.985], [8.363, 7.398, 7.544], [6.2, 7.79, 13.357], [13.978, 13.651, 11.458], [13.616, 12.794, 0.639], [8.53, 6.815, 1.122], [2.406, 12.648, 2.749]], "P": [[12.662, 2.154, 4.306], [10.714, 13.327, 8.235], [10.617, 4.265, 14.372], [7.548, 13.701, 7.129], [8.382, 7.7, 4.256], [1.716, 12.876, 5.086], [11.95, 4.665, 6.407], [1.845, 7.914, 5.125], [5.114, 13.318, 4.503], [11.018, 13.643, 2.791]], "Se": [[6.746, 0.287, 8.955], [1.15, 0.461, 5.783], [3.906, 0.058, 3.1], [5.076, 4.322, 12.832], [9.924, 8.202, 5.796], [4.098, 12.025, 0.172], [2.98, 9.354, 4.107], [6.518, 0.346, 5.398], [4.4, 6.342, 8.023], [10.626, 9.417, 9.858], [3.836, 12.287, 6.054], [14.074, 3.708, 6.159], [11.391, 3.3, 8.17], [8.035, 11.647, 0.209], [2.959, 0.065, 10.248], [2.548, 6.606, 0.262], [9.225, 12.635, 3.717], [2.719, 5.881, 5.007], [8.043, 5.653, 3.765], [13.925, 3.942, 13.285], [14.298, 13.325, 9.073], [10.66, 0.497, 1.197], [13.051, 5.957, 9.564], [7.002, 1.481, 0.071], [8.653, 4.528, 13.166], [0.776, 3.867, 3.125], [9.047, 8.826, 2.408], [9.908, 7.206, 9.376], [8.546, 2.165, 12.979], [0.099, 11.602, 5.518], [3.93, 10.068, 9.182], [9.568, 0.223, 6.811], [10.818, 6.135, 1.162], [8.577, 8.022, 13.408], [13.245, 1.71, 13.575], [12.146, 11.772, 2.29], [12.632, 0.158, 8.143], [14.371, 7.222, 2.324], [6.963, 10.346, 6.098], [14.223, 7.952, 10.033], [1.362, 8.236, 7.395], [12.617, 1.088, 11.379], [8.595, 11.964, 11.152], [1.987, 10.497, 7.949], [6.315, 8.425, 4.94], [0.245, 4.397, 9.84], [14.141, 7.764, 4.62], [2.569, 1.937, 8.797], [0.756, 14.101, 1.886], [7.038, 3.276, 7.513], [10.938, 11.661, 6.675], [11.864, 4.783, 12.532], [0.126, 10.68, 0.059], [6.044, 6.304, 9.692], [3.135, 1.463, 6.593], [5.713, 8.69, 1.047], [7.375, 9.486, 8.259], [11.185, 11.651, 13.312], [3.322, 2.746, 12.73], [12.322, 11.888, 11.276], [13.364, 2.781, 2.226], [5.825, 2.906, 3.334], [10.913, 3.562, 4.622], [5.848, 9.737, 11.948], [6.086, 11.692, 3.229], [12.249, 14.481, 4.512]], "Te": [[4.802, 0.766, 11.923], [8.085, 2.28, 2.289], [4.509, 4.619, 1.845], [3.296, 9.528, 11.732], [12.991, 8.85, 0.983], [0.206, 7.716, 12.511], [2.503, 6.117, 12.285], [2.406, 2.978, 1.269], [1.299, 5.031, 7.498], [5.552, 4.888, 6.198], [2.648, 12.177, 12.663], [12.283, 9.969, 8.029], [6.289, 12.745, 10.416], [9.129, 4.097, 9.004], [5.936, 3.84, 10.418], [3.294, 9.262, 0.463]]}}, "structure_relaxed_by_dft": {"cubic_cell_side_angstrom": 14.55, "positions_angstrom": {"As": [[9.33, 13.061, 13.123], [7.934, 13.39, 1.93], [8.398, 7.42, 7.637], [6.227, 7.831, 13.381], [13.929, 13.738, 11.557], [13.644, 12.805, 0.772], [8.494, 6.87, 1.109], [2.453, 12.765, 2.749]], "P": [[12.631, 2.342, 4.273], [10.805, 13.215, 8.088], [10.51, 4.225, 14.393], [7.601, 13.666, 7.046], [8.291, 7.712, 4.282], [1.823, 12.991, 5.049], [12.024, 4.712, 6.624], [1.867, 7.902, 5.102], [5.221, 13.378, 4.386], [11.026, 13.561, 2.909]], "Se": [[6.798, 0.184, 8.891], [1.327, 0.554, 5.727], [3.998, 0.136, 3.026], [4.865, 4.211, 13.019], [9.888, 8.125, 5.792], [4.221, 12.136, 14.298], [2.93, 9.304, 3.961], [6.648, 0.354, 5.318], [4.323, 6.304, 7.973], [10.768, 9.472, 9.754], [3.941, 12.341, 5.938], [14.036, 3.607, 6.418], [11.327, 3.306, 8.296], [8.105, 11.73, 0.181], [3.035, 14.539, 10.178], [2.565, 6.774, 0.413], [9.244, 12.496, 3.779], [2.767, 5.884, 5.092], [7.814, 5.697, 3.717], [13.86, 3.892, 13.388], [14.331, 13.48, 9.148], [10.322, 0.171, 1.222], [13.158, 5.945, 9.722], [7.075, 1.413, 0.025], [8.587, 4.548, 13.132], [0.784, 4.034, 3.261], [9.025, 8.85, 2.487], [10.029, 7.261, 9.412], [8.512, 2.199, 12.87], [0.153, 11.796, 5.468], [4.013, 10.107, 9.021], [9.639, 0.152, 6.776], [10.727, 6.066, 1.218], [8.616, 8.009, 13.402], [13.132, 1.687, 13.805], [12.267, 11.756, 2.46], [12.604, 0.152, 8.156], [14.302, 7.103, 2.401], [7.01, 10.389, 6.143], [14.363, 7.942, 10.069], [1.366, 8.293, 7.375], [12.331, 0.956, 11.71], [8.661, 11.885, 11.094], [1.996, 10.523, 7.956], [6.276, 8.478, 4.998], [0.349, 4.384, 9.988], [14.173, 7.709, 4.675], [2.797, 1.928, 8.757], [0.779, 14.195, 1.87], [7.07, 3.194, 7.591], [11.138, 11.599, 6.499], [11.807, 4.775, 12.603], [0.063, 10.662, 0.144], [5.779, 6.413, 9.815], [3.347, 1.453, 6.548], [5.726, 8.863, 0.977], [7.456, 9.537, 8.309], [11.264, 11.579, 13.306], [3.204, 2.52, 12.887], [12.429, 11.858, 11.289], [13.347, 3.088, 2.259], [5.774, 2.966, 3.235], [10.923, 3.704, 4.762], [5.921, 9.683, 11.836], [6.16, 11.773, 3.203], [12.337, 0.148, 4.411]], "Te": [[4.742, 0.615, 11.976], [8.004, 2.586, 2.154], [4.434, 4.807, 1.837], [3.38, 9.392, 11.558], [12.995, 8.834, 1.098], [0.156, 7.832, 12.586], [2.324, 6.021, 12.52], [2.334, 3.132, 1.328], [1.342, 4.961, 7.619], [5.815, 4.96, 6.286], [2.531, 12.027, 12.484], [12.477, 9.948, 7.952], [6.373, 12.702, 10.387], [9.051, 4.103, 9.096], [5.853, 3.999, 10.645], [3.329, 9.41, 0.321]]}}, "run_times": ["melt and quench on a learned NEP in LAMMPS, and an anneal on PET-MAD-S 1.6, 6 runs (100 atoms): 688 to 1,345 s each on 4 vCPUs (AMD EPYC, Intel Xeon).", "r²SCAN+rVV10 relaxation in VASP, 6 runs (100 atoms): 894 to 1,771 s each on 16 vCPUs (AMD EPYC).", "r²SCAN response to a field in VASP, 4 runs (100 atoms): 1,353 to 6,742 s each on 16 vCPUs (AMD EPYC, Intel Xeon).", "r²SCAN+rVV10 force constants in VASP, 3 runs (100 atoms): 607 to 935 s each on 16 vCPUs (AMD EPYC).", "r²SCAN+rVV10 elastic constants in VASP, 6 runs (100 atoms): 871 to 1,468 s each on 16 vCPUs (AMD EPYC, Intel Xeon).", "HSE06 levels in VASP, 4 runs (100 atoms): 235 to 352 s each on 16 vCPUs (AMD EPYC).", "r²SCAN optical spectrum in VASP, 4 runs (100 atoms): 544 to 699 s each on 16 vCPUs (AMD EPYC, Intel Xeon)."]}